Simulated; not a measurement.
{"formula": "AgAuTe4", "space_group": "P2/c", "property": "relaxed structure and ground state", "method": {"name": "BEEF-vdW", "program": "VASP 6.6.1", "in_general": "The crystal is relaxed with density functional theory in VASP, a plane-wave PAW code, using BEEF-vdW, a nonlocal van der Waals functional that was trained on molecules, solids and surfaces, with spin. DFT starts from a learned potential's guess (PET-MAD or PET-OMat) where that lies near the starting structure, and from the starting structure too where the guess goes far. A few collinear magnetic orders are tried wherever a moment survives, and the relaxation keeps the starting symmetry unless such an order lowers it. All this is at 0 K, for perfectly ordered crystals, without zero-point energy, spin–orbit coupling or a Hubbard U. VASP gives the energies, forces and stresses, and our own optimiser moves the atoms and the cell, with the stress corrected for the finite cutoff."}, "structure": {"cell": {"a": 9.19, "b": 4.69, "c": 10.357, "beta": 123.72}, "sites": [["Ag", "2e", 0, 0.0231, 0.25], ["Au", "2b", 0.5, 0.5, 0], ["Te", "4g", 0.2067, 0.4634, 0.2054], ["Te", "4g", 0.3056, 0.1098, 0.0439]], "relaxed_in": "BEEF-vdW", "starting_structure": "a measured one from the Crystallography Open Database", "before_relaxation": {"space_group": "P2/c", "cell": {"a": 8.864, "b": 4.478, "c": 10.178, "beta": 124.44}, "sites": [["Ag", "2e", 0, 0.0182, 0.25], ["Au", "2b", 0.5, 0.5, 0], ["Te", "4g", 0.2014, 0.4722, 0.2011], ["Te", "4g", 0.3089, 0.0955, 0.0455]]}}, "values": {"volume_Å3_per_atom": 30.94, "density_g_per_cm3": 7.29, "formation_energy_eV_per_atom": -0.062, "band_gap_eV": 0.0, "magnetic_order": "none"}, "measured": ["Measured at an unlisted temperature: a = 8.864 Å, b = 4.478 Å, c = 10.178 Å and β = 124.44° (TMPM. Tschermaks Mineralogische und Petrographische Mitteilungen 33, 203, 1984; COD 1509207). The relaxed volume is 11.4% larger. In the measured cell, the relaxed fractional coordinates put every atom within 0.07 Å of its measured place."], "notes_on_the_results": {"notes": ["Relaxed AgAuTe₄: space group P2/c, 12 atoms in the primitive cell, 30.94 Å³ per atom, 7.29 g/cm³", "Neighbours: Ag has 6 Te (2 at 2.84, 2 at 3.01 and 2 at 3.42 Å) [AgTe₆ octahedron, uneven bonds, angles 72 to 109°]. Au has 6 Te (2 at 2.73, 2 at 2.77 and 2 at 3.53 Å) [AuTe₄ square, angles 84 to 96°]. Te1 has 1 Au at 2.73 Å, 1 Te at 2.84 Å and 2 Ag at 3.01 and 3.42 Å. Te2 has 2 Au at 2.77 and 3.53 Å, 1 Ag at 2.84 Å and 1 Te at 2.84 Å.", "Formation energy: −0.062 eV per atom, from fcc Ag (space group Fm-3m), fcc Au (space group Fm-3m) and trigonal Te (space group P3_121).", "Magnetism: no moments. No lower state came from starting with parallel spins.", "Band gap (BEEF-vdW): none, as the valence and conduction bands overlap, by at least 0.26 eV. The density of states at the Fermi level, averaged over about 0.1 eV, is 0.06 per eV per atom."]}, "run_times": {"this_calculation": ["VASP, BEEF-vdW single point, 4 runs (12 atoms): from 61 s (16 k-points, spin-polarised, light settings) to 3.6 min (120 k-points) on 16 vCPUs (Intel Xeon), summing to 8.8 min.", "The learned potential PET-OMat, finite-difference Hessian to precondition DFT's relaxation (12 atoms): 11 s on 4 vCPUs (AMD EPYC).", "VASP, BEEF-vdW relaxation (12 atoms, 60 k-points, 4 steps): 6.0 min on 16 vCPUs (Intel Xeon).", "VASP, BEEF-vdW single point with band energies (12 atoms, 72 k-points, bands at 507 k-points): 16 min on 16 vCPUs (Intel Xeon).", "Together these used 8.3 vCPU-hours."]}}